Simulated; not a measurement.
{"formula": "La4Y15Sc", "space_group": "P4/mmm", "property": "a calculation that gave no result", "of": {"calculation": "small strains"}, "method": {"name": "small strains, for the crystal as relaxed in r²SCAN", "program": "The DFT code for the ground state"}, "notes": ["The remaining notes are on the crystal's structure and ground state.", "r²SCAN can give a metal moments that are too large, or that the real one lacks, and can choose the wrong order."], "caution": "The crystal's structure or ground state is in some doubt; see the notes after the results.", "structure": {"cell": {"a": 5.105, "c": 26.16}, "sites": [["La", "2g", 0, 0, 0.1956], ["La", "2g", 0, 0, 0.3985], ["Y", "1c", 0.5, 0.5, 0], ["Y", "2e", 0, 0.5, 0.5], ["Y", "2h", 0.5, 0.5, 0.1947], ["Y", "2h", 0.5, 0.5, 0.3983], ["Y", "4i", 0, 0.5, 0.094], ["Y", "4i", 0, 0.5, 0.2968], ["Sc", "1a", 0, 0, 0]], "relaxed_in": "r²SCAN", "starting_structure": "a calculated one from the Alexandria database"}, "ground_state": {"method": "r²SCAN", "program": "dft", "energy_above_hull_meV_per_atom": 36, "magnetic_order": "antiferromagnetic"}, "notes_on_the_results": {"notes": ["A strained cell's calculation didn't finish.", "The remaining notes are on the crystal's structure and ground state.", "In its magnetic order, a distortion shifts atoms by up to 0.05 Å, which is averaged out in the structure that is given."]}, "run_times": {"this_calculation": ["r²SCAN relaxation in a fixed cell for the elastic constants, 4 runs (40 atoms, 98 k-points, spin-polarised): from 17 min (5 steps) to 35 min (6 steps) on 16 vCPUs, summing to 1.7 h.", "r²SCAN relaxation in a fixed cell for the elastic constants (40 atoms, 98 k-points, spin-polarised, 6 steps): 18 min on 32 vCPUs (Intel Xeon).", "r²SCAN relaxation in a fixed cell for the elastic constants, unfinished (40 atoms, 98 k-points, spin-polarised): 5.8 h on 16 vCPUs (Intel Xeon).", "Together these used 131 vCPU-hours."]}}